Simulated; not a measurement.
{"formula": "Cs3Au3As2", "space_group": "R-3m", "property": "refractive index and optical absorption", "method": {"name": "r²SCAN+rVV10 by independent particles, moved to HSE06's gap, without excitons, local fields, phonons or spin–orbit coupling", "program": "dft", "known_error": "In our tests on 54 crystals with direct gaps over 1.2 eV, it missed the refractive index measured below the gap by 3% on average, while Abbe numbers were about a quarter too high, and absorption near the edge was often only half the measured."}, "notes": ["The onsets share the error of HSE06's gap. In our tests on 150 semiconductors to which it gave 1 to 4 eV, HSE06 missed the measured gap by 0.3 eV on average, and was up to about 1 eV too narrow in ionic ones.", "Coordinates of k are in the reciprocal axes of the conventional cell.", "The remaining notes are on the crystal's structure and ground state.", "The gap in r²SCAN+rVV10 is typically 20 to 30% too narrow, by our tests.", "With spin–orbit coupling a gap in r²SCAN+rVV10 is usually too narrow, so it needn't be nearer the real one than the gap without."], "caution": "Some of these results are doubtful; see the notes after them.", "values": {"refractive_index_at_long_wavelengths": 2.72, "electronic_permittivity": 7.42, "refractive_index_at_589_nm": 3.28, "refractive_index_at_589_nm_by_polarisation": {"across c": 3.35, "along c": 3.14}, "birefringence_at_long_wavelengths": 0.103, "birefringence_at_589_nm": 0.21, "abbe_number": null, "onset_of_direct_absorption_at_1_per_μm_eV": 1.99, "onset_above_band_gap_eV": 0.14, "onset_of_direct_absorption_at_10_per_μm_eV": 2.52, "direct_absorption_at_589_nm_per_μm": 1.8, "efficiency_of_an_ideal_solar_cell_0.5_μm_thick_by_direct_absorption_percent": 19.8}, "structure": {"cell": {"a": 6.515, "c": 21.094}, "sites": [["Cs", "3a", 0, 0, 0], ["Cs", "6c", 0, 0, 0.413], ["Au", "9d", 0.5, 0, 0.5], ["As", "6c", 0, 0, 0.2443]], "relaxed_in": "r²SCAN+rVV10", "starting_structure": "a calculated one, made by putting other elements into a structure from the Materials Project or the Crystallography Open Database and relaxing it with the learned potential PET-OMat"}, "ground_state": {"method": "r²SCAN+rVV10", "program": "dft", "energy_above_hull_meV_per_atom": 0, "magnetic_order": "none"}, "notes_on_the_results": {"notes": ["Every transition is moved up by 0.32 eV, which makes the least direct gap 1.95 eV, as in HSE06. The band gap in HSE06 is 1.85 eV, and without phonons nothing is absorbed between the two.", "The transition across r²SCAN+rVV10's least direct gap, at the zone-boundary point k = (0, 0.5, 1), is allowed: its Kane energy 2|p|²/m is 1.03 eV, as a mean over polarisations (1.0 across c and 1.1 along c).", "The polarisations' onsets lie close together: their spread, from where one reaches 1 per μm to where all do, is 0.01 eV.", "Up to 9 eV, the mean ε₂, smoothed by 0.1 eV, has peaks of 10 at 2.8 eV and 11 at 4.2 eV.", "Light of 589 nm lies above the direct gap, so the index there is the real part of a complex one, which we haven't tested and which can change fast with the wavelength. The mean index rises by 1.0995 from 656 to 486 nm, for an Abbe number of 2.1, which doesn't count, since the crystal absorbs at or near those wavelengths.", "Sunlight (AM1.5G) offers 18.1 mA/cm² above the band gap of 1.85 eV, of which a film 500 nm thick on a mirror, with no reflection at its front, absorbs 13.9 by direct transitions. With only the radiative loss of a perfect absorber with that gap, a film's efficiency would be 19.8%.", "Spin–orbit coupling, which is left out, narrows the band gap by 0.10 eV, but hardly changes the least direct one."]}, "run_times": {"this_property": ["HSE06 single point with band energies (8 atoms, 50 k-points, bands at 2 k-points): 20 s on 16 vCPUs (AMD EPYC).", "r²SCAN+rVV10 single point with independent-particle optics (8 atoms, 108 k-points, 103 bands, k·p interpolation between the k-points): 61 s on 4 vCPUs (Intel Xeon).", "r²SCAN+rVV10 single point with independent-particle optics (8 atoms, 108 k-points, 1 k-point for the optics, 17 empty bands): 32 s on 4 vCPUs (Intel Xeon).", "Together these used 12 vCPU-minutes."]}}